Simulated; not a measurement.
{"film": "Rh", "face": "Rh(211)", "precursor": "Rh(acac)3", "co_reactants": ["B2H6"], "abbreviations": {"Hacac": "acetylacetone (enol), C5H8O2", "acac": "acetylacetonate, C5H7O2"}, "about": "A calculated cycle of thermal atomic layer deposition (ALD), in growth on one face of the film itself, so it says nothing of nucleation on another material. Its values are calculated, and use a measurement only where they say so. The precursor and the process may never have been tried, and volatility wasn't calculated. * marks an adsorbed species, (g) a gas and (s) a solid. Formulas show which atoms are joined, and no multiple bonds.", "caveat": "In rev-vdW-DF2's tests of this slab with Cl, CO and an adatom, a finer k-mesh than the energies' moved an energy of adsorption by up to 0.02 eV (1.3%), a wider cell (where the site was the same) by 0.006 eV (0.4%), and more held layers by 0.03 eV (1.7%), where the percentages are of those energies' mean size. The clean slab has no moment in rev-vdW-DF2, but r²SCAN+rVV10 has a magnetic state that is 2 meV an atom lower, which isn't used.", "series": ["Thermal ALD on Rh(211) with B2H6, in which the metal's precursor changes", "Thermal ALD on Rh(211) from Rh(acac)3, in which the co-reactant changes", "Thermal ALD from Rh(acac)3 and B2H6, in which the film or its face changes"], "conditions": "Rh(acac)3 at 10 Pa for 2 s, then B2H6 at 100 Pa for 10 s, each followed by 5 s in vacuum. Single BH3 units are in equilibrium with larger molecules, which are taken to land as such units with no barrier.", "method": {"slab": "The slab was cut from the crystal at rev-vdW-DF2's lattice (a = 3.811 Å), and is 8.4 Å thick, with its lowest 50% of atoms held. It has (111) terraces three atoms wide, between (100) steps.", "dft": "Plane-wave PAW DFT in our DFT code. Each adsorbed fragment and each step was calculated alone on a slab about 11 to 14 Å wide. Learned potentials proposed poses and paths, and rev-vdW-DF2 gave the structures and the adsorbates' harmonic vibrations. r²SCAN+rVV10, optB88-vdW and RPBE are single points on those. optB88-vdW is close kin to rev-vdW-DF2, so their agreement shows little. RPBE has no dispersion, and can leave a molecule unbound on those structures, which acts as a false barrier to its landing, so its kinetics means little for bulky precursors. r²SCAN+rVV10 would make this slab a magnet, so for states with a moment it ran without spin, and rev-vdW-DF2's change with spin was added. ", "network": "The steps were listed by rule: the loss of each ligand, the scissions of small fragments, chosen transfers of H and of ligands, and the ways to volatile products. A step outside that list may be faster. A metal complex or silane that any of our cycles doses is taken only in the pose in which it lands, even where a step makes it on the face. Some have a form that is lower by 0.2 to about 2 eV, so such a step can be far too slow. A larger ligand breaks down only by the one or two routes that a rough search with the learned potential PET-MAD found easiest, and takes H in one order. That choice matters: for one Ru precursor, adding other cycles' carbon fragments cut the growth 7 to 600 times, and the precursor's own deposition thousands of times.", "rates": "Harmonic transition-state theory, on the adsorbates' own modes less a saddle's lowest, with those under 50 cm⁻¹ raised to that, and ideal gases with their full entropy. There's no tunnelling, and equivalent paths count once. Diffusion and a molecule's landing in its adsorbed state are assumed to have no barrier. An atom joins or leaves a solid, with no barrier, as a bare adatom. On a flat face a lone one usually lies well above the solid, so the last ligand may leave more easily at a real step or island. A metal atom can also do so with one of the face's O, as at a kink, and in a further run with one halogen. Either can give etching, which may or may not be real. Where DFT's layers of a compound film's own elements, or of Al or Zn, gather into islands, atoms also pass straight between those and the solids, which can speed etching as well as growth, though a step's values are a lone adatom's. Other atoms first have to leave theirs.", "simulation": "Our own mean-field rate equations, with 15 sites a nm² and nothing fitted to measurements, ran from the clean face for up to 100 cycles. Residues can go on building up for thousands, so even a growth that isn't marked as still changing may later fall, or stop. By-products never return, one with a metal, Si or B but no C or H leaves no faster than its vapour pressure in that functional allows (where it isn't also a reactant, and the calculated solids and 100 Pa of O2 can make it up; RPBE's is often many powers of ten above the others', and can give false etching), and the face keeps its structure. In a cycle, residues stay on top and block the face, and a solid that their chemical potentials favour is only noted. The precursor was also run by itself, on the steps that all its cycles on this face share, and once more with its metal's carbides, nitrides, oxides and phosphides free to grow and one atomic layer of the film within reach. Any carbon of its own can also become graphite, with no barrier, in a third such run, and in no other. In those three its own O, and its N except on a nitride, are crowded as its other fragments are. No other solid has a surface of its own, so the model can miss the growth of an oxide that ends a real window. The cycles ended sooner only where they repeated exactly, or were very slow to integrate. Any others are marked as still changing if their deposit varied by over 5% plus 0.005 atoms a nm² in the last 30, unless they swing. A swing's mean can depend on the time steps. Si or B that nothing takes up stays adsorbed, so its dose limits itself by assumption. Bare foreign adatoms that are under 1e-20 a site name no solid, unless the face also holds islands of them, or bare carbon chains.", "crowding": "A fragment's binding weakens as in DFT's layers of it, or of one with the same two or more atoms other than H, and steeply beyond the densest, which a small cell can make too sharp for a large ligand. Any other, and NH3, is raised by the layer's spreading pressure times its van der Waals footprint, and if it's volatile by at most its binding. Any attraction in DFT's layers is left out, unless single atoms gather into islands. A gas with a calculated vapour pressure counts as volatile above 1e-4 Pa, a sharp switch that can itself start or stop the growth. Only this cycle's own layers lend their curves, so another cycle on this face may crowd the same fragment differently. A molecule that may lie on top of the layer takes almost no room, so one that evaporates slowly can pile up past a layer. A metal complex's saddle is raised as its reactants are, and any other by the mean of its two sides. There are no hydrogen bonds between unlike species, so NH3 and H2O are hindered too much. In 5678 of our rev-vdW-DF2 calculations of a fragment or a saddle in a layer of another, made after this rule was chosen, the mean rise was 0.52 eV, and 0.80 eV by this rule, whose mean error was 0.50 eV (77% of the rises' mean size). 40% of those layers were of O, CO, Cl or F, and 75% on pure metals. A full layer can jam, since a step's products need their whole size in it, which can give a false lack of growth. Growth can be very sensitive to those sizes: making one residue 7% smaller cut one cycle's a hundredfold, and giving fragments that differ only in H their own sizes, in place of one, moved some onsets by over 200 K, in several functionals alike. The model also assumes that H crowds only H, that bare metal atoms crowd only each other, that a co-reactant's own O, N, halogen, Si, B, Al or Zn species crowd only each other (but for O beside a halide or oxide precursor), and that all the rest crowd each other. In DFT's layers those groups do crowd each other. The assumption stands in for a real layer's defects and for reactions on top of it, so the groups' amounts can add up to more than a real face holds. One further run has a single group. Where a layer was calculated in two cells, and its lone fragment binds more strongly in the wider one than in the narrower, that gain is left out, as is any smaller repulsion. B with one or two H or halogens and no layer of its own is assumed to be crowded as B is, since by its footprint a full layer of B could never leave."}, "checks_against_measurements": ["This model missed our pass mark against published processes (70% of each outcome right, and temperatures within 50 K, better than guessing their median and 75% in order). So did an earlier version, whose cases guided its changes. It ran at its own doses, on flat faces, and is fitted to no case, but wasn't built blind to any. Growth counted, self-limited or not, at any temperature that the paper tried, unless one foreign solid stayed favoured. The figures are rev-vdW-DF2's. Its new cases are too few for a pass. Of 6 processes that grew the metal, it grew it in 3, but all of those are just old cases with one more dose. In 6 that grew an oxide or a nitride, it grew no metal, but nothing else either. For 7 precursors, its temperatures of decomposition were a mean 219 K from the published ones (42% of the absolute temperature; +162 K with its sign), or 120 K (23%; +40 K) if their carbon can become graphite, against 85 K for guessing their median. Many of the published ones are only upper bounds, and one is disputed. On the old cases, which are no test of the changes, it grew the metal in 19 of the 24 that did (RPBE in 4, and rev-vdW-DF2 in 2 if every adsorbate crowds every other), and wrongly in 3 of the 11 that didn't. It was off by 78 K (16%; +58 K) in 18 lowest reported temperatures of growth, against 47 K for guessing, and by 267 K (50%; +255 K) in 8 of decomposition, or 126 K (24%; +37 K) with graphite, against 86 K. Temperatures outside 50 to 650 °C count as those ends, and without graphite 9 of the 15 precursors didn't decompose below 650 °C. Most of the processes that grew the metal burn the ligands of Ru, Rh or Ir, and none confirms the model's growth from a chloride, or of a silicide or an aluminide.", "Against the tabulated enthalpies of 26 whole reactions of 12 precursors (halides, carbonyls and RuO₄), for each molecule of precursor, the mean absolute error was 1.57 eV (47% of the mean size) in rev-vdW-DF2, 1.59 (47%) in r²SCAN+rVV10, 1.94 (57%) in optB88-vdW and 1.76 (52%) in RPBE. Every one was too far uphill in every method, so the methods' spread doesn't show this error. VASP repeated three of them in all but RPBE, and was a further 0.05 to 0.36 eV uphill (2% to 13% of the error). In rev-vdW-DF2, 93 differences between them of over 0.3 eV (5.1 on average) were 15% off, and 95% had the right sign. So rev-vdW-DF2 missed our pass mark (0.5 eV and 15%). For 3 that burn two precursors' ligands, the mean absolute error was 5.53 eV (8.9% of the mean size) in rev-vdW-DF2, 4.46 (7.1%) in r²SCAN+rVV10, 5.67 (9.1%) in optB88-vdW and 4.88 (7.8%) in RPBE. So rev-vdW-DF2 missed our pass mark (the same).", "Against 15 barriers of small molecules on Ru, Rh, Ir and NiAl, derived from measurements (three are those of functionals that match molecular beams, one of them RPBE), the mean absolute error was 0.41 eV (46% of the mean size) in rev-vdW-DF2, 0.50 (55%) in r²SCAN+rVV10, 0.35 (39%) in optB88-vdW and 0.16 (18%) in RPBE. On average rev-vdW-DF2 put the 7 from the gas 0.56 eV (77%) too low, the 5 splittings on the surface 0.29 eV (31%) too low and the 3 recombinations 0.28 eV (22%) too high. In rev-vdW-DF2, 29 differences between them of over 0.2 eV (0.87 on average) were 58% off, and 86% had the right sign. So rev-vdW-DF2 missed our pass mark (0.2 eV and 25%, with differences under 50% off and 85% right in sign). RPBE met it. Trends between faces are barely tested. No measured case had a halogen, a precursor or a large ligand, or was on Mo or a silicide.", "Against 9 binding energies of H, O and small molecules on Ru, Rh and Ir, derived from measurements, the mean absolute error was 0.33 eV (29% of the mean size) in rev-vdW-DF2, 0.49 (43%) in r²SCAN+rVV10, 0.33 (29%) in optB88-vdW and 0.29 (25%) in RPBE. In rev-vdW-DF2, all of them were too strong. RPBE's error is mostly that of NH₃ and two alkanes, which it binds too weakly or not at all. In rev-vdW-DF2, 7 differences between them of over 0.2 eV (0.61 on average) were 25% off, and 100% had the right sign. So rev-vdW-DF2 missed our pass mark (0.2 eV and 25%, with differences under 50% off and 85% right in sign). Trends between faces are barely tested. No measured case had a halogen, a precursor or a large ligand, or was on Mo or a compound."], "this_network": {"fragments": 63, "steps": {"with a saddle": 88, "with no saddle on their lowest proposed path": 2, "with an estimated top": 1}, "layers": 13}, "how_steps_are_given": "Each functional's list is the reaction energy and the barrier (electronic, in eV), and log10 of the rate constant per second at 200, 300 and 400 °C. All are for the bare face, and count from reactants that lie apart, so crowding changes them. A rate is the constant times each reactant's coverage, and a landing's is for one site at its dose's pressure. The bonds and the prefactor are rev-vdW-DF2's, and the prefactor goes with the electronic barrier at 300 °C. The lists of fastest steps rank only scissions, chosen transfers and desorption, and not additions or most other reverse steps, which may be faster.", "cycle": {"simulation": "rev-vdW-DF2's at 400 °C", "outcome": "no growth of Rh, with solid B favoured", "route": "A closed route for one unit of film, which doesn't run at any useful rate. It's pieced together from the commonest steps in any of that simulation's cycles, with a preference for taking up a co-reactant and for ordinary by-products.", "net": {"reaction": "Rh(acac)3(g) + 3/2 BH3(g) → Rh(s) + 3/2 BH2OC(CH3)(CHC(CH3)(O))(g) + 3/2 Hacac(g)", "electronic energy, and free energy at 200, 300 and 400 °C with each gas at 1 bar, in eV": {"rev-vdW-DF2": [-3.44, -3.91, -4.03, -4.14], "r²SCAN+rVV10": [-3.22, -3.7, -3.81, -3.92], "optB88-vdW": [-3.08, -3.56, -3.67, -3.78], "RPBE": [-3.52, -3.99, -4.11, -4.22]}, "agreement": "The functionals agree on the sign at 300 °C, where they differ by up to 0.44 eV, or 11% of its mean size.", "by_other_methods": {"about": "Enthalpy at 298 K, partly from measurement. The gases and the solid's free atoms are in each method, in Gaussians, with rev-vdW-DF2's vibrations. The atoms condense by their elements' measured enthalpies of sublimation (CRC Handbook, 2000), and a compound forms from its elements in rev-vdW-DF2. It has no spin–orbit coupling, whose lowering of a heavy atom would put deposition further downhill. No rate or simulation uses it. Against the tabulated enthalpies of 12 reductions of gaseous halides and oxides by H₂, the mean absolute error was 0.46 eV (20% of the mean size) in ωB97M-V, 0.55 (23%) in ωB97M(2) and 0.35 (15%) in CCSD(T). So ωB97M-V missed our pass mark (0.5 eV and 15%). On the 26 reactions by which the slabs' methods were checked, the mean absolute error was 0.72 eV (21% of the mean size) in ωB97M-V, 0.85 (25%) in ωB97M(2) and 0.32 (9.4%) in CCSD(T). On the 3 that burn ligands, the mean absolute error was 1.68 eV (2.7% of the mean size) in ωB97M-V, 1.68 (2.7%) in ωB97M(2) and 0.32 (2.1%) in CCSD(T) (on the 1 that gave a value). No scored case had Rh or Ir.", "enthalpy_at_25_°C_eV": {"ωB97M-V": -3.78, "ωB97M(2)": -3.24}}}, "doses": [{"dose": "Rh(acac)3", "sum": "Rh(acac)3(g) + 9/2 CHC* + 3/2 B* → Rh(s) + 3/2 BH2OC(CH3)(CHC(CH3)(O))(g) + 3/2 Hacac(g) + 9/2 C2*", "steps": [{"step": "Rh(acac)3(g) → Rh(acac)3*", "rev-vdW-DF2": [-2.83, 0.0, 3.6, 3.6, 3.5], "r²SCAN+rVV10": [-3.49, 0.0, 3.6, 3.6, 3.5], "optB88-vdW": [-2.98, 0.0, 3.6, 3.6, 3.5], "RPBE": [0.02, 0.02, -4.7, -4.6, -4.5]}, {"step": "Rh(acac)3* → Rh(CH3C(O)CHC(CH2)O)(acac)2* + H*", "rev-vdW-DF2": [-1.73, 0.41, 9.2, 9.6, 9.9], "r²SCAN+rVV10": [-2.12, 0.23, 11.2, 11.3, 11.3], "optB88-vdW": [-1.65, 0.62, 7.0, 7.8, 8.3], "RPBE": [-0.1, 1.32, -0.4, 1.7, 3.2], "bonds_at_the_saddle": "C–H 1.44 Å", "log10_prefactor": 13.2}, {"step": "Rh(CH3C(O)CHC(CH2)O)(acac)2* → Rh(acac)2* + CH3C(O)CHC(CH2)O*", "rev-vdW-DF2": [-0.88, 0.84, 6.5, 8.0, 9.0], "r²SCAN+rVV10": [-0.84, 1.09, 3.7, 5.7, 7.1], "optB88-vdW": [-0.67, 0.81, 6.7, 8.2, 9.2], "RPBE": [-1.24, 0.36, 11.6, 12.2, 12.6], "bonds_at_the_saddle": "Rh–O 2.71 Å", "log10_prefactor": 15.3}, {"step": "Rh(acac)2* → Rh(acac)* + acac*", "rev-vdW-DF2": [-0.3, 0.53, 7.8, 8.8, 9.5], "r²SCAN+rVV10": [-0.34, 0.5, 8.2, 9.1, 9.8], "optB88-vdW": [-0.27, 0.45, 8.8, 9.6, 10.2], "RPBE": [-0.4, 0.63, 6.8, 8.0, 8.8], "bonds_at_the_saddle": "Rh–O 3.05 Å", "log10_prefactor": 13.5}, {"step": "CHC* → C2* + H*", "times": "9/2", "rev-vdW-DF2": [0.39, 1.05, 3.4, 5.1, 6.4], "r²SCAN+rVV10": [0.32, 1.05, 3.4, 5.2, 6.4], "optB88-vdW": [0.44, 1.11, 2.7, 4.6, 5.9], "RPBE": [0.48, 1.13, 2.5, 4.5, 5.8], "bonds_at_the_saddle": "C–H 1.56 Å", "log10_prefactor": 14.4}, {"step": "Rh(acac)* + H* → Rh* + Hacac*", "note": "Its top is the highest of several saddles.", "rev-vdW-DF2": [0.27, 1.02, 2.9, 4.7, 6.0], "r²SCAN+rVV10": [0.37, 1.16, 1.5, 3.6, 5.0], "optB88-vdW": [0.28, 1.07, 2.5, 4.4, 5.7], "RPBE": [0.16, 1.08, 2.3, 4.2, 5.5], "bonds_at_the_saddle": "Rh–O 2.01 Å, O–H 1.53 Å", "log10_prefactor": 13.7}, {"step": "CH3C(O)CHC(CH2)O* + H* → acac*", "rev-vdW-DF2": [0.22, 0.78, 5.0, 6.4, 7.4], "r²SCAN+rVV10": [0.31, 0.83, 4.4, 5.9, 7.0], "optB88-vdW": [0.15, 0.82, 4.5, 6.0, 7.1], "RPBE": [-0.04, 0.78, 5.0, 6.4, 7.5], "bonds_at_the_saddle": "C–H 1.45 Å", "log10_prefactor": 13.3}, {"step": "acac* + H* → Hacac*", "times": "1/2", "rev-vdW-DF2": [0.25, 0.98, 2.7, 4.4, 5.7], "r²SCAN+rVV10": [0.34, 1.08, 1.6, 3.6, 4.9], "optB88-vdW": [0.28, 1.02, 2.3, 4.1, 5.4], "RPBE": [0.22, 1.14, 1.0, 3.1, 4.5], "bonds_at_the_saddle": "O–H 1.37 Å", "log10_prefactor": 13.1}, {"step": "Hacac* → Hacac(g)", "times": "3/2", "rev-vdW-DF2": [2.0, 2.0, -2.4, 1.2, 3.7], "r²SCAN+rVV10": [2.43, 2.43, -6.9, -2.5, 0.5], "optB88-vdW": [2.03, 2.03, -2.6, 1.1, 3.6], "RPBE": [0.49, 0.49, 13.0, 13.1, 13.1], "log10_prefactor": 18.9}, {"step": "B* + H* → BH*", "times": "3/2", "note": "Its lowest proposed path had no saddle. Any further barrier is the height of a pose on that path over the lowest one.", "rev-vdW-DF2": [0.29, 0.29, 10.0, 10.6, 11.1], "r²SCAN+rVV10": [0.34, 0.34, 9.5, 10.2, 10.7], "optB88-vdW": [0.3, 0.31, 9.9, 10.5, 10.9], "RPBE": [0.27, 0.27, 10.3, 10.8, 11.2], "log10_prefactor": 13.2}, {"step": "BH* + H* → BH2*", "times": "3/2", "rev-vdW-DF2": [0.38, 0.41, 8.2, 9.1, 9.7], "r²SCAN+rVV10": [0.53, 0.54, 6.8, 7.9, 8.7], "optB88-vdW": [0.31, 0.33, 9.0, 9.7, 10.2], "RPBE": [0.35, 0.36, 8.7, 9.5, 10.0], "bonds_at_the_saddle": "B–H 1.61 Å", "log10_prefactor": 12.6}, {"step": "acac* + BH2* → BH2OC(CH3)(CHC(CH3)(O))*", "times": "3/2", "rev-vdW-DF2": [-0.04, 0.81, 3.6, 5.0, 6.1], "r²SCAN+rVV10": [-0.04, 0.87, 3.0, 4.6, 5.7], "optB88-vdW": [-0.07, 0.89, 2.7, 4.4, 5.5], "RPBE": [0.41, 1.11, 0.5, 2.5, 3.9], "bonds_at_the_saddle": "B–O 2.18 Å", "log10_prefactor": 12.2}, {"step": "BH2OC(CH3)(CHC(CH3)(O))* → BH2OC(CH3)(CHC(CH3)(O))(g)", "times": "3/2", "rev-vdW-DF2": [2.59, 2.59, -9.9, -4.8, -1.4], "r²SCAN+rVV10": [3.22, 3.22, -16.6, -10.4, -6.1], "optB88-vdW": [2.43, 2.43, -8.2, -3.5, -0.2], "RPBE": [0.46, 0.46, 12.8, 13.1, 13.1], "log10_prefactor": 17.9}, {"step": "Rh* → Rh(s)", "reaction_energy_eV": {"rev-vdW-DF2": -0.4, "r²SCAN+rVV10": -0.39, "optB88-vdW": -0.38, "RPBE": -0.34}}]}, {"dose": "B2H6", "sum": "3/2 BH3(g) + 9/2 C2* → 9/2 CHC* + 3/2 B*", "steps": [{"step": "BH3(g) → BH3*", "times": "3/2", "rev-vdW-DF2": [-2.74, 0.0, 0.8, 2.4, 3.6], "r²SCAN+rVV10": [-3.06, 0.0, 0.1, 1.9, 3.2], "optB88-vdW": [-2.51, 0.0, 1.4, 2.9, 4.0], "RPBE": [-2.15, 0.0, 1.3, 2.9, 4.0]}, {"step": "BH3* → BH2* + H*", "times": "3/2", "rev-vdW-DF2": [-0.42, 0.21, 11.9, 12.2, 12.5], "r²SCAN+rVV10": [-0.47, 0.23, 11.7, 12.1, 12.4], "optB88-vdW": [-0.35, 0.18, 12.2, 12.5, 12.7], "RPBE": [-0.34, 0.15, 12.5, 12.8, 13.0], "bonds_at_the_saddle": "B–H 2.03 Å", "log10_prefactor": 14.1}, {"step": "BH2* → BH* + H*", "times": "3/2", "rev-vdW-DF2": [-0.38, 0.03, 12.7, 12.8, 12.8], "r²SCAN+rVV10": [-0.53, 0.01, 12.9, 12.9, 13.0], "optB88-vdW": [-0.31, 0.02, 12.8, 12.8, 12.9], "RPBE": [-0.35, 0.01, 12.8, 12.9, 12.9], "bonds_at_the_saddle": "B–H 1.61 Å", "log10_prefactor": 13.0}, {"step": "BH* → B* + H*", "times": "3/2", "note": "Its lowest proposed path had no saddle. Any further barrier is the height of a pose on that path over the lowest one.", "rev-vdW-DF2": [-0.29, 0.0, 13.0, 13.1, 13.1], "r²SCAN+rVV10": [-0.34, 0.0, 13.0, 13.1, 13.1], "optB88-vdW": [-0.3, 0.0, 13.0, 13.1, 13.1], "RPBE": [-0.27, 0.0, 13.0, 13.1, 13.1], "log10_prefactor": 13.1}, {"step": "C2* + H* → CHC*", "times": "9/2", "rev-vdW-DF2": [-0.39, 0.66, 6.0, 7.2, 8.1], "r²SCAN+rVV10": [-0.32, 0.73, 5.3, 6.6, 7.6], "optB88-vdW": [-0.44, 0.67, 5.9, 7.2, 8.0], "RPBE": [-0.48, 0.65, 6.1, 7.3, 8.2], "bonds_at_the_saddle": "C–H 1.56 Å", "log10_prefactor": 13.1}]}]}, "competing_reactions": {"fastest_steps_of_each_reactant_and_ligand": {"Rh(acac)3*": [{"step": "Rh(acac)3* → Rh(CH3C(O)CHC(CH2)O)(acac)2* + H*", "values": "as above"}, {"step": "Rh(acac)3* → Rh(acac)2* + acac*", "note": "Its top is the highest of several saddles.", "rev-vdW-DF2": [-2.4, 1.03, 2.1, 3.8, 5.0], "r²SCAN+rVV10": [-2.65, 0.88, 3.7, 5.1, 6.2], "optB88-vdW": [-2.17, 1.08, 1.5, 3.4, 4.7], "RPBE": [-1.37, 2.02, -8.5, -5.0, -2.4], "log10_prefactor": 12.8}, {"step": "Rh(acac)3* + H* → Rh(acac)2* + Hacac*", "note": "Its top is the highest of several saddles.", "rev-vdW-DF2": [-2.14, -2.1, 0.5, 2.4], "r²SCAN+rVV10": [-2.31, 1.63, -3.2, -0.4, 1.6], "optB88-vdW": [-1.9, 1.59, -2.8, 0.0, 1.9], "RPBE": [-1.15, 2.12, -8.5, -4.8, -2.1], "log10_prefactor": 13.9}, {"step": "Rh(acac)3* → Rh(acac)3(g)", "rev-vdW-DF2": [2.83, 2.83, -9.1, -3.9, -0.2], "r²SCAN+rVV10": [3.49, 3.49, -16.1, -9.7, -5.2], "optB88-vdW": [2.98, 2.98, -10.8, -5.2, -1.4], "RPBE": [-0.02, 0.0, 13.0, 13.1, 13.1], "log10_prefactor": 21.0}], "BH3*": [{"step": "BH3* → BH2* + H*", "values": "as above"}, {"step": "BH3* → BH3(g)", "rev-vdW-DF2": [2.74, 2.74, -12.5, -7.5, -3.9], "r²SCAN+rVV10": [3.06, 3.06, -16.0, -10.3, -6.3], "optB88-vdW": [2.51, 2.51, -10.2, -5.5, -2.2], "RPBE": [2.15, 2.15, -6.3, -2.3, 0.5], "log10_prefactor": 16.6}], "acac*": [{"step": "acac* → CH3C(O)CHC(CH2)O* + H*", "rev-vdW-DF2": [-0.22, 0.56, 7.7, 8.5, 9.0], "r²SCAN+rVV10": [-0.31, 0.52, 8.1, 8.8, 9.3], "optB88-vdW": [-0.15, 0.68, 6.4, 7.4, 8.2], "RPBE": [0.04, 0.82, 4.9, 6.2, 7.1], "bonds_at_the_saddle": "C–H 1.45 Å", "log10_prefactor": 13.4}]}, "the_precursor_alone": {"about": "One dose and purge of the precursor on the clean face at 400 °C, in rev-vdW-DF2's simulation.", "gases_given_off_less_taken_up_per_nm2": {"H2(g)": 9.9, "CO(g)": 5.7, "Rh(acac)3(g)": -0.94}, "left_on_each_nm2": {"C*": 4.1, "C2*": 2.2}, "one_of_its_routes": "Rh(acac)3(g) → Rh(s) + 6 CO(g) + 21/2 H2(g) + 9 C*", "steps": [{"step": "Rh(acac)3(g) → Rh(acac)3*", "values": "as above"}, {"step": "Rh(acac)3* → Rh(CH3C(O)CHC(CH2)O)(acac)2* + H*", "values": "as above"}, {"step": "Rh(CH3C(O)CHC(CH2)O)(acac)2* → Rh(acac)2* + CH3C(O)CHC(CH2)O*", "values": "as above"}, {"step": "Rh(acac)2* → Rh(acac)* + acac*", "values": "as above"}, {"step": "Rh(acac)* → Rh(CH3C(O)CHC(CH2)O)* + H*", "rev-vdW-DF2": [-0.56, 0.42, 9.5, 10.0, 10.4], "r²SCAN+rVV10": [-0.66, 0.42, 9.6, 10.1, 10.5], "optB88-vdW": [-0.5, 0.51, 8.6, 9.3, 9.8], "RPBE": [-0.29, 0.55, 8.2, 9.0, 9.5], "bonds_at_the_saddle": "C–H 1.44 Å", "log10_prefactor": 13.8}, {"step": "Rh(CH3C(O)CHC(CH2)O)* → Rh* + CH3C(O)CHC(CH2)O*", "rev-vdW-DF2": [0.36, 1.07, 2.0, 4.0, 5.3], "r²SCAN+rVV10": [0.38, 1.02, 2.5, 4.3, 5.7], "optB88-vdW": [0.37, 1.06, 2.1, 4.0, 5.4], "RPBE": [0.27, 1.01, 2.6, 4.5, 5.8], "bonds_at_the_saddle": "Rh–O 3.00 Å", "log10_prefactor": 13.3}, {"step": "acac* → CH3C(O)CHC(CH2)O* + H*", "values": "as above"}, {"step": "CH3C(O)CHC(CH2)O* → CH2C(O)CHC(CH2)O* + H*", "times": "3", "rev-vdW-DF2": [-0.23, 0.53, 8.3, 9.0, 9.6], "r²SCAN+rVV10": [-0.37, 0.48, 8.8, 9.4, 9.9], "optB88-vdW": [-0.19, 0.59, 7.7, 8.5, 9.2], "RPBE": [0.18, 0.84, 5.0, 6.4, 7.3], "bonds_at_the_saddle": "C–H 1.42 Å", "log10_prefactor": 13.7}, {"step": "CH2C(O)CHC(CH2)O* → CH2C(O)CHC(CH)O* + H*", "times": "3", "rev-vdW-DF2": [-0.08, 0.58, 8.1, 9.0, 9.6], "r²SCAN+rVV10": [-0.18, 0.55, 8.4, 9.3, 9.8], "optB88-vdW": [0.03, 0.69, 6.9, 8.0, 8.8], "RPBE": [0.11, 0.78, 6.0, 7.3, 8.1], "bonds_at_the_saddle": "C–H 1.61 Å", "log10_prefactor": 14.1}, {"step": "CH2C(O)CHC(CH)O* → CH2C(O)CHC(C)O* + H*", "times": "3", "rev-vdW-DF2": [-0.25, 0.59, 8.3, 9.2, 9.8], "r²SCAN+rVV10": [-0.29, 0.62, 8.0, 9.0, 9.6], "optB88-vdW": [-0.18, 0.69, 7.2, 8.3, 9.1], "RPBE": [-0.32, 0.57, 8.6, 9.4, 10.0], "bonds_at_the_saddle": "C–H 1.46 Å", "log10_prefactor": 14.4}, {"step": "CH2C(O)CHC(C)O* → CHC(O)CHC(C)O* + H*", "times": "3", "rev-vdW-DF2": [0.17, 0.86, 5.3, 6.6, 7.6], "r²SCAN+rVV10": [0.09, 0.85, 5.4, 6.7, 7.7], "optB88-vdW": [0.29, 0.99, 4.0, 5.6, 6.7], "RPBE": [0.39, 1.09, 2.9, 4.7, 6.0], "bonds_at_the_saddle": "C–H 1.61 Å", "log10_prefactor": 14.2}, {"step": "CHC(O)CHC(C)O* → CC(O)CHC(C)O* + H*", "times": "3", "rev-vdW-DF2": [-0.59, 0.54, 9.0, 9.8, 10.4], "r²SCAN+rVV10": [-0.66, 0.52, 9.1, 9.9, 10.4], "optB88-vdW": [-0.49, 0.62, 8.1, 9.0, 9.7], "RPBE": [-0.63, 0.51, 9.3, 10.0, 10.6], "bonds_at_the_saddle": "C–H 1.53 Å", "log10_prefactor": 14.5}, {"step": "CC(O)CHC(C)O* → CHC(C)O* + CCO*", "times": "3", "rev-vdW-DF2": [0.15, 1.38, 0.2, 2.7, 4.5], "r²SCAN+rVV10": [0.2, 1.6, -2.2, 0.8, 2.8], "optB88-vdW": [0.11, 1.29, 1.1, 3.5, 5.1], "RPBE": [-0.28, 1.0, 4.3, 6.1, 7.3], "bonds_at_the_saddle": "C–C 1.95 Å", "log10_prefactor": 14.8}, {"step": "CHC(C)O* → CCO* + CH*", "times": "3", "rev-vdW-DF2": [-0.44, 0.91, 4.3, 5.9, 7.1], "r²SCAN+rVV10": [-0.55, 0.96, 3.8, 5.5, 6.7], "optB88-vdW": [-0.31, 1.03, 3.0, 4.9, 6.2], "RPBE": [-0.28, 1.11, 2.2, 4.2, 5.6], "bonds_at_the_saddle": "C–C 1.88 Å", "log10_prefactor": 13.9}, {"step": "CCO* → CO* + C*", "times": "6", "rev-vdW-DF2": [-0.96, 0.45, 8.7, 9.5, 10.1], "r²SCAN+rVV10": [-1.08, 0.47, 8.5, 9.4, 10.0], "optB88-vdW": [-0.93, 0.45, 8.7, 9.5, 10.1], "RPBE": [-1.0, 0.44, 8.8, 9.6, 10.2], "bonds_at_the_saddle": "C–C 1.90 Å", "log10_prefactor": 13.5}, {"step": "CO* → CO(g)", "times": "6", "rev-vdW-DF2": [2.17, 2.17, -6.7, -2.8, -0.1], "r²SCAN+rVV10": [2.37, 2.37, -8.8, -4.5, -1.6], "optB88-vdW": [2.11, 2.11, -6.1, -2.3, 0.3], "RPBE": [1.76, 1.76, -2.3, 0.9, 3.0], "log10_prefactor": 16.3}, {"step": "CH* → C* + H*", "times": "3", "rev-vdW-DF2": [-0.16, 0.72, 6.8, 7.9, 8.7], "r²SCAN+rVV10": [-0.24, 0.72, 6.8, 7.9, 8.7], "optB88-vdW": [-0.09, 0.81, 5.8, 7.1, 8.0], "RPBE": [-0.11, 0.77, 6.2, 7.5, 8.3], "bonds_at_the_saddle": "C–H 1.37 Å", "log10_prefactor": 14.2}, {"step": "2 H* → H2*, with no saddle by assumption", "times": "21/2", "note": "Many starts of H2* fell apart as they relaxed on the learned potential PET-MAD, so the simulation lets it split and rejoin with no saddle, beside any path that has one. DFT didn't test that.", "reaction_energy_eV": {"rev-vdW-DF2": 0.54, "r²SCAN+rVV10": 0.6, "optB88-vdW": 0.52, "RPBE": 0.48}}, {"step": "H2* → H2(g)", "times": "21/2", "rev-vdW-DF2": [0.59, 0.59, 8.3, 9.3, 10.0], "r²SCAN+rVV10": [0.75, 0.75, 6.5, 7.8, 8.7], "optB88-vdW": [0.52, 0.52, 9.0, 9.8, 10.4], "RPBE": [0.38, 0.38, 10.5, 11.1, 11.5], "log10_prefactor": 14.4}, {"step": "Rh* → Rh(s)", "values": "as above"}]}, "by_thermodynamics": {"about": "Each reactant's most favourable overall reaction by itself or with the film, whatever its rate, among the calculated solids and this network's gases, by rev-vdW-DF2's free energy at 300 °C.", "Rh(acac)3": {"reaction": "Rh(acac)3(g) → Rh(s) + 27/4 C(s) + 3 CO2(g) + 21/4 CH4(g)", "electronic energy, and free energy at 200, 300 and 400 °C with each gas at 1 bar, in eV": {"rev-vdW-DF2": [-4.12, -9.22, -10.18, -11.11], "r²SCAN+rVV10": [-3.84, -8.94, -9.89, -10.83], "optB88-vdW": [-4.01, -9.11, -10.07, -11.0], "RPBE": [-4.95, -10.05, -11.01, -11.94]}, "agreement": "The functionals agree on the sign at 300 °C, where they differ by up to 1.12 eV, or 11% of its mean size."}, "B2H6": {"reaction": "14/3 Rh(s) + B2H6(g) → 2/3 Rh7B3(s) + 3 H2(g)", "electronic energy, and free energy at 200, 300 and 400 °C with each gas at 1 bar, in eV": {"rev-vdW-DF2": [-1.69, -3.19, -3.42, -3.66], "r²SCAN+rVV10": [-1.69, -3.18, -3.42, -3.66], "optB88-vdW": [-1.39, -2.88, -3.12, -3.36], "RPBE": [-1.43, -2.92, -3.15, -3.4]}, "agreement": "The functionals agree on the sign at 300 °C, where they differ by up to 0.30 eV, or 9% of its mean size."}}, "decomposition_in_the_gas": {"method": "Single points in Gaussian bases in our DFT code, on PBE0-D3(BJ) structures, for the single steps that a search with the learned potential OrbMol-v2 found likeliest. Saddles have transition-state theory's rates, and bonds that break without one a ceiling, from rejoining at every collision. The rates are for 10 Pa of the vapour in 100 Pa of N2, and are forward ones alone, so less is lost where the products rejoin. Surfaces, chains and routes of several steps aren't counted, and can be far faster. Against 5 measured rates of silanes' and aluminium alkyls' eliminations at high pressure, the rates were off by a mean factor of 18.1 in ωB97M-V, 19.8 in PBE0-D3(BJ) and 86.0 in r²SCAN-D4. As free-energy barriers, in ωB97M-V, 8 differences between them of over 0.2 eV (0.68 on average) were 29% off, and 100% had the right sign. So ωB97M-V missed our pass mark (tenfold, with differences under 50% off and 85% right in sign). No transition metal's rate was checked, nor the slowing at low pressure. These rates aren't in the simulation.", "Rh(acac)3": {"fastest_at_400_°C": "Rh(acac)3 → Rh(acac)2 + acac", "log10 of a ceiling on the calculated channels' forward rate per second at 200, 300 and 400 °C": {"ωB97M-V": [-8.3, -3.0, 0.8], "PBE0-D3(BJ)": [-8.3, -2.9, 0.8], "r²SCAN-D4": [-11.1, -5.8, -1.7], "ωB97M(2)": [-11.8, -5.9, -1.7]}}, "B2H6": {"fastest_at_400_°C": "BH3 → BH + H2", "doubts": ["These are the rates of the route through single BH3 alone, and neither the vapour's rate nor a ceiling on it: at 300 °C it's mostly oligomers, which may decompose far faster by themselves.", "The splitting of B2H6 isn't counted as decomposition. In ωB97M-V, under 0.1% of the formula units in 10 Pa are single BH3 at 100 °C, and 12.3% at 400 °C. The total lacks their reactions with each other, and the oligomers' own channels."], "log10 of the calculated channels' forward rate per second at 200, 300 and 400 °C": {"ωB97M-V": [-31.9, -23.5, -17.6], "PBE0-D3(BJ)": [-34.6, -25.7, -19.4], "r²SCAN-D4": [-33.9, -25.1, -19.0], "ωB97M(2)": [-32.9, -24.3, -18.2], "CCSD(T)": [-30.6, -22.4, -16.6]}}}}, "simulated_growth": {"about": "Simulated every 25 °C. Growth is the metal's atoms a nm² in the last cycle, and counts from 0.15. It's unlimited, as in chemical vapour deposition, if it's over 30 or if a dose of the precursor by itself still deposits over a quarter as much after 200 to 1,900 s of it, on the shared steps, which lack any traps or routes that this cycle's add. That deposit may then still be changing, by tenfold or more. What one reactant deposits otherwise is named at about that share, and etching is a net loss of the metal. Such rates assume an endless supply of gas. Self-limited growth needn't be saturated, since the cycle may clear the residues that stop a reactant by itself. A window is where growth is self-limited, the metal's share of the deposit is within 9 at.% of the film's, the precursor doesn't go on depositing with its residues, and no foreign solid is named. One is named only if it's favoured at the end of every dose (in unlimited growth, of the precursor's), among the elements and the incomplete set of compounds, nearly all binary, that were calculated. The face also has to hold over one atom a nm² of each of its foreign elements, even if only in whole ligands, so a solid may be favoured within a window too. Of several, the one that gains most for each of its atoms is named, though another may be more stable. All four functionals put every checked deposition from a halide, a carbonyl or RuO4 too far uphill, by about half of its enthalpy's mean size, so a lack of growth, or etching, may be false even where they agree.", "doubt": "In the model all sites are alike, and each fragment and top has the best place that was found, so on this face every site can act as the step's edge, and the terraces have no paths of their own. The precursor's carbon has no sink in the model's main runs, so any that stays shuts the face, and limits the growth by assumption. A lack of deposition by the precursor alone, or a window's upper end, is therefore no sign that it's stable. In the other limit, if its carbon can also become graphite with no barrier, which may be too easy, the precursor alone first goes on depositing at 200 °C in rev-vdW-DF2. Only bare C atoms and chains become graphite, so any other fragments can jam the face, and delay that by over 100 K. Near or below the simulated amounts of B* and C*, DFT's layers rebuild the face or react, so their saturation is unsure, and a real face may go on reacting.", "rev-vdW-DF2": {"outcomes": {"50 to 100 °C": "no growth of Rh, with solid B13C2 favoured", "125 to 650 °C": "no growth of Rh, with solid B favoured"}, "°C": [100, 150, 200, 250, 300, 350, 400], "Rh in a cycle": [0, 0, 0, 0, 0, 0, 0], "Rh from the precursor alone, with no sink for its carbon": [0, 0, 0, 0, 0, 0, 0], "Rh from the precursor alone, if its residues can form solids, and its carbon graphite, with no barrier": [0, 0.0054, 0.21, 2.3, 20, 140, 690], "C left in broken ligands by its first dose": [12, 12, 9.3, 9.0, 9.2, 8.9, 8.5], "at_400_°C_where_the_cycles_give_no_growth": {"left_on_each_nm2": {"B*": 24, "C*": 4.3, "C2*": 2.3}, "most_limiting_step": "The face is still slowly filling with C, of which the doses remove less than they bring."}}, "r²SCAN+rVV10": {"outcomes": {"50 °C": "no growth of Rh, with solid RhB favoured", "75 to 125 °C": "no growth of Rh, with solid B13C2 favoured", "150 °C": "no growth of Rh, with solid B favoured", "175 °C": "no growth of Rh, with solid B6O favoured", "200 to 650 °C": "no growth of Rh, with solid B favoured"}, "°C": [100, 150, 200, 250, 300, 350, 400], "Rh in a cycle": [0, 0, 0, 0, 0, 0, 0], "Rh from the precursor alone, with no sink for its carbon": [0, 0, 0, 0, 0, 0, 0], "Rh from the precursor alone, if its residues can form solids, and its carbon graphite, with no barrier": [0, 0, 0.02, 0.38, 6.3, 69, 460], "C left in broken ligands by its first dose": [13, 13, 11, 9.3, 9.4, 9.5, 9.5], "at_400_°C_where_the_cycles_give_no_growth": {"left_on_each_nm2": {"B*": 24, "C*": 6.2, "C2*": 1.9}, "most_limiting_step": "The face is still slowly filling with C, of which the doses remove less than they bring."}}, "optB88-vdW": {"outcomes": {"50 to 100 °C": "no growth of Rh, with solid B13C2 favoured", "125 to 650 °C": "no growth of Rh, with solid B favoured"}, "°C": [100, 150, 200, 250, 300, 350, 400], "Rh in a cycle": [0, 0, 0, 0, 0, 0, 0], "Rh from the precursor alone, with no sink for its carbon": [0, 0, 0, 0, 0, 0, 0], "Rh from the precursor alone, if its residues can form solids, and its carbon graphite, with no barrier": [0, 0.016, 0.3, 3.2, 31, 210, 1100], "C left in broken ligands by its first dose": [13, 12, 9.1, 9.0, 9.1, 8.8, 8.3], "at_400_°C_where_the_cycles_give_no_growth": {"left_on_each_nm2": {"B*": 24, "C*": 3.9, "C2*": 2.3}, "most_limiting_step": "The face is still slowly filling with C, of which the doses remove less than they bring."}}, "RPBE": {"outcomes": {"50 to 75 °C": "no growth of Rh, with solid RhB favoured", "100 to 650 °C": "no growth of Rh, with solid B favoured"}, "°C": [100, 150, 200, 250, 300, 350, 400], "Rh in a cycle": [0, 0, 0, 0, 0, 0, 0], "Rh from the precursor alone, with no sink for its carbon": [0, 0, 0, 0, 0, 0, 0], "Rh from the precursor alone, if its residues can form solids, and its carbon graphite, with no barrier": [0, 0, 0, 0, 0, 0, 0], "C left in broken ligands by its first dose": [0, 0, 0, 0, 0, 0, 0], "at_400_°C_where_the_cycles_give_no_growth": {"left_on_each_nm2": {"B*": 24, "Rh*": 0.079}}}, "rev-vdW-DF2, if every adsorbate crowds every other": {"50 to 150 °C": "no growth of Rh, with solid C favoured", "175 to 475 °C": "no growth of Rh, with solid RhB favoured", "500 to 650 °C": "no growth of Rh, with solid B favoured"}}, "one_simulated_cycle": {"about": "Cycle 100 of rev-vdW-DF2's simulation at 400 °C, on each nm². Only the largest amounts are given.", "doses": [{"dose": "Rh(acac)3", "gases_given_off_less_taken_up": {}, "left_after_its_purge": {"B*": 24, "C*": 4.3, "C2*": 2.3}}, {"dose": "B2H6", "gases_given_off_less_taken_up": {}, "left_after_its_purge": {"B*": 24, "C*": 4.3, "C2*": 2.3}}]}, "simulated_window_up_to_400_°C": {"rev-vdW-DF2": "none", "r²SCAN+rVV10": "none", "optB88-vdW": "none", "RPBE": "none", "agreement": "No functional has one.", "rev-vdW-DF2, if every adsorbate crowds every other": "none"}}